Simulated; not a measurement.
{"material": "amorphous In₅₂Ga₄₈ oxide", "family": "amorphous oxide semiconductors", "design": {"base": "In", "second": "Ga", "second_percent": 48, "third": null, "third_percent": 0, "fourth": null, "fourth_percent": 0}, "nominal_atomic_percent": {"Ga": 19.2, "In": 20.8, "O": 60.0}, "method": "One cell of this glass, which learned potentials quenched from the melt and DFT then relaxed. One cell's values scatter about the glass's. Springs kept the hot anions from pairing. So fast a quench leaves more disorder than a real glass has, and the composition may really crystallise or unmix. VASP then calculated the cells in r²SCAN+rVV10 at one k-point, without spin. A cell counts as relaxed if no force is over 0.15 eV/Å. A learned potential proposes how the ions follow a strain or a field, and directions in which it slides are pinned. That can leave one cell's modulus a fifth too high. The moduli are Voigt's averages, an upper bound. Neighbours are counted within 1.32 times the cation's usual distance to its three nearest anions, and their means are over the cations. The mean bond length averages each kind of bond's median. The formation energy is from the elements' crystals and molecules, whose runs had their own cutoff and k-meshes, with no correction. The electrons' responses are plain r²SCAN's. ε∞ is from our DFT code, by perturbation theory on a 3×3×3 mesh, with the cells as VASP had relaxed them. The ions' part of κ is VASP's, with Born charges from a finite field at one k-point. The spectrum is VASP's, of independent electrons on a 3×3×3 mesh, with the empty bands raised by HSE06's shift. Tauc's line is fitted where α is 30,000 to 200,000 per cm, and no gap is given where it ends well below the cells' lowest transitions. The index is at 633 nm, from our DFT code's ε∞, with that spectrum's dispersion.", "check_against_measurements": {"summary": "Against measurements on dense films and bulk glasses of oxides and oxynitrides, this method's mean error, and its root-mean-square error in a change, were: density 1% low and 5% (45 cases); Young's modulus 18% low and 21% (29 cases); index 1% high and 3% (34 cases); dielectric constant κ 3% low and 37% (76 cases); Tauc gap 13% low and 23% (31 cases, and 1 with no value). Over amorphous materials of all sorts, they were 1% high and 2% for 50 bond lengths, and 1% high and 13% for 53 coordination numbers. No formation energy or thermal conductivity was compared. Those cases had ε∞ from VASP's finite field at one k-point, so the index and κ with our DFT code's ε∞ haven't been compared with measurements.", "properties": {"density": {"bar": "met", "least_change_taken_as_resolved": "12%"}, "Young's modulus": {"bar": "missed, with an error in a change of 21% (23% among films), against a bar of 11% and 64% for predicting no change", "least_change_taken_as_resolved": "26%"}, "refractive index": {"bar": "missed, with an error in a change of 4.1% among films, against a bar of 3.5% and 19% for predicting no change", "least_change_taken_as_resolved": "7%"}, "dielectric constant κ": {"bar": "missed, with an error in a change of 37% (45% among films), against a bar of 15% and 90% for predicting no change", "least_change_taken_as_resolved": "57%"}, "mean bond length": {"bar": "missed, with an error in a change of 2.7% among films, against a bar of 2% and 22% for predicting no change", "least_change_taken_as_resolved": "4%"}, "mean coordination number": {"bar": "missed, with an error in a change of 13% (15% among films), against a bar of 10% and 69% for predicting no change", "least_change_taken_as_resolved": "17%"}}}, "atoms_in_the_cell": {"Ga": 19, "In": 21, "O": 60}, "density_g_per_cm3": 6.192, "youngs_modulus_gpa": 114.581, "mean_coordination": 5.2, "mean_bond_length_angstrom": 2.051, "formation_energy_ev_per_atom": -1.895, "static_dielectric_constant": 14.505, "refractive_index": 2.06, "bulk_modulus_gpa": 99.995, "shear_modulus_gpa": 43.766, "electronic_dielectric_constant": 4.06, "hse06_gap_between_levels_at_gamma_ev": 2.71, "failures": [], "structure_from_the_learned_potential": {"cubic_cell_side_angstrom": 10.83, "positions_angstrom": {"Ga": [[3.192, 2.55, 5.504], [3.894, 4.782, 3.906], [6.403, 2.671, 4.97], [1.239, 10.319, 0.316], [3.05, 7.723, 5.81], [2.464, 3.115, 10.576], [9.462, 9.78, 3.7], [7.859, 8.369, 6.857], [6.389, 8.192, 10.043], [3.76, 10.504, 3.696], [9.079, 1.853, 3.874], [0.226, 8.996, 7.452], [6.151, 6.067, 1.843], [1.042, 7.224, 0.107], [9.196, 9.901, 9.702], [5.175, 3.047, 1.528], [10.774, 6.861, 5.274], [9.852, 1.114, 0.888], [3.22, 8.165, 8.694]], "In": [[1.733, 2.489, 2.562], [7.321, 2.166, 10.425], [5.423, 5.751, 6.516], [4.566, 2.804, 8.149], [9.008, 7.504, 1.712], [10.363, 4.185, 10.538], [6.097, 8.49, 4.2], [4.306, 0.07, 9.891], [6.941, 10.569, 1.779], [9.022, 6.912, 9.375], [0.273, 3.869, 5.5], [0.953, 1.528, 8.385], [8.033, 5.229, 4.388], [0.735, 0.686, 5.204], [5.278, 5.394, 9.9], [3.931, 8.308, 1.074], [8.081, 3.861, 7.586], [2.174, 5.186, 8.029], [8.524, 0.867, 6.961], [1.311, 8.373, 2.898], [5.189, 10.573, 6.618]], "O": [[7.826, 5.951, 2.511], [0.985, 3.536, 9.082], [3.776, 6.83, 7.357], [4.918, 4.762, 2.336], [6.042, 4.519, 8.18], [9.319, 2.862, 6.171], [10.405, 8.484, 9.095], [4.292, 6.309, 4.818], [3.545, 4.257, 9.531], [2.682, 1.112, 4.187], [4.534, 7.409, 9.986], [3.601, 4.071, 6.74], [4.042, 9.217, 5.158], [4.722, 3.071, 4.394], [6.703, 6.523, 0.131], [6.288, 1.627, 1.418], [5.563, 10.498, 3.438], [8.456, 2.139, 8.66], [6.575, 1.476, 6.316], [0.708, 5.595, 6.628], [5.653, 1.465, 9.254], [2.732, 1.526, 9.531], [2.713, 9.522, 10.352], [1.421, 2.317, 6.387], [9.168, 4.967, 8.935], [0.301, 8.815, 0.938], [2.91, 9.681, 2.309], [4.597, 9.516, 8.327], [6.864, 4.319, 5.823], [1.209, 3.786, 0.929], [7.168, 7.47, 8.393], [10.032, 5.36, 4.504], [7.709, 3.027, 3.71], [0.832, 0.917, 1.406], [10.235, 6.286, 0.317], [7.091, 6.962, 5.524], [1.894, 6.852, 9.369], [0.03, 2.362, 3.901], [9.781, 8.064, 6.374], [3.873, 1.319, 6.773], [8.34, 9.923, 8.04], [5.632, 9.609, 0.266], [6.122, 3.859, 0.161], [2.271, 7.047, 1.488], [6.818, 9.523, 5.89], [5.342, 7.6, 2.454], [0.121, 0.029, 7.148], [8.294, 8.458, 10.704], [9.173, 2.792, 0.603], [2.289, 3.89, 4.151], [7.88, 9.017, 2.897], [2.016, 8.683, 7.221], [9.033, 0.541, 2.516], [9.167, 0.329, 5.025], [0.469, 10.015, 3.917], [8.316, 0.233, 0.069], [1.637, 7.368, 4.706], [10.095, 7.854, 3.471], [3.466, 2.452, 1.262], [10.757, 0.27, 9.947]]}}, "structure_relaxed_by_dft": {"cubic_cell_side_angstrom": 10.799, "positions_angstrom": {"Ga": [[3.167, 2.536, 5.498], [3.885, 4.791, 3.943], [6.362, 2.648, 4.959], [1.253, 10.309, 0.334], [3.062, 7.691, 5.789], [2.457, 3.116, 10.552], [9.433, 9.74, 3.694], [7.857, 8.341, 6.808], [6.331, 8.202, 9.96], [3.748, 10.491, 3.673], [9.04, 1.855, 3.908], [0.24, 8.948, 7.455], [6.154, 6.018, 1.785], [0.992, 7.253, 0.057], [9.182, 9.87, 9.692], [5.159, 3.037, 1.58], [10.737, 6.837, 5.231], [9.819, 1.126, 0.904], [3.215, 8.147, 8.684]], "In": [[1.722, 2.513, 2.563], [7.307, 2.191, 10.4], [5.482, 5.801, 6.537], [4.58, 2.798, 8.103], [8.973, 7.492, 1.702], [10.334, 4.192, 10.51], [6.069, 8.452, 4.173], [4.308, 0.09, 9.897], [6.931, 10.533, 1.767], [8.92, 6.88, 9.362], [0.285, 3.861, 5.469], [0.949, 1.517, 8.377], [8.003, 5.181, 4.343], [0.728, 0.67, 5.202], [5.27, 5.371, 9.865], [3.916, 8.268, 1.072], [8.073, 3.833, 7.537], [2.176, 5.163, 7.995], [8.509, 0.833, 6.961], [1.304, 8.34, 2.884], [5.176, 10.53, 6.611]], "O": [[7.824, 5.917, 2.477], [0.986, 3.524, 9.065], [3.792, 6.81, 7.352], [4.904, 4.757, 2.367], [6.06, 4.493, 8.167], [9.268, 2.837, 6.085], [10.388, 8.415, 9.098], [4.325, 6.333, 4.827], [3.55, 4.234, 9.494], [2.66, 1.118, 4.178], [4.512, 7.367, 9.973], [3.603, 4.06, 6.704], [4.036, 9.201, 5.14], [4.686, 3.037, 4.357], [6.729, 6.512, 0.078], [6.227, 1.591, 1.374], [5.557, 10.481, 3.425], [8.474, 2.129, 8.634], [6.554, 1.475, 6.333], [0.708, 5.585, 6.602], [5.656, 1.478, 9.23], [2.716, 1.497, 9.538], [2.698, 9.478, 10.298], [1.402, 2.308, 6.39], [9.151, 4.951, 8.879], [0.256, 8.822, 0.954], [2.895, 9.67, 2.274], [4.644, 9.48, 8.345], [6.82, 4.306, 5.792], [1.199, 3.808, 0.941], [7.097, 7.427, 8.317], [9.998, 5.322, 4.467], [7.645, 3.003, 3.663], [0.835, 0.945, 1.412], [10.172, 6.279, 0.309], [7.115, 6.939, 5.492], [1.886, 6.822, 9.319], [0.032, 2.348, 3.89], [9.763, 8.044, 6.353], [3.85, 1.295, 6.769], [8.305, 9.864, 8.034], [5.598, 9.589, 0.276], [6.121, 3.889, 0.222], [2.23, 7.039, 1.452], [6.801, 9.501, 5.853], [5.344, 7.558, 2.419], [0.104, 0.016, 7.15], [8.241, 8.461, 10.661], [9.139, 2.813, 0.618], [2.263, 3.905, 4.16], [7.847, 8.973, 2.886], [2.039, 8.682, 7.198], [9.002, 0.536, 2.53], [9.139, 0.301, 5.031], [0.48, 9.976, 3.905], [8.287, 0.254, 0.071], [1.653, 7.325, 4.677], [10.061, 7.812, 3.475], [3.449, 2.442, 1.277], [10.732, 0.269, 9.921]]}}, "run_times": ["r²SCAN response to a field in our DFT code, 3 runs (100 atoms): 26 to 28 s each on one H100."]}